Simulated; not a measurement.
{"formula": "HfNi5", "space_group": "F-43m", "property": "magnetic ground state among collinear orders", "method": {"name": "r²SCAN", "program": "dft", "known_error": "On metals of V to Ni other than oxides and halides in our tests, it told rightly whether a magnet has a net moment or is an antiferromagnet in 82 of 96, made strong magnets' net moments 14% too large on average, and gave moments to 13 of 22 that have no magnetic order."}, "notes": ["The moments are spins alone, and a site's is that within a sphere whose radius is about 0.4 of its atom's shortest bond.", "A label such as Ni1 counts that element's sites, in the structure's order.", "The values with spin–orbit coupling rest on a further run, with no atom moved and the spins started along c. All the others leave it out.", "Moments that are too large can reverse the polarisation's sign, as they do in iron.", "In our tests r²SCAN made most magnetic metals' net moments too large, a few by over half. A weak moment can be several times too large, and even a large one may not be real."], "caution": "Some of these results are doubtful; see the notes after them.", "structure": {"cell": {"a": 6.618}, "sites": [["Hf", "4a", 0, 0, 0], ["Ni", "4c", 0.25, 0.25, 0.25], ["Ni", "16e", 0.6237, 0.6237, 0.6237]], "relaxed_in": "r²SCAN", "starting_structure": "a calculated one from the Materials Project"}, "values": {"magnetic_order": "ferromagnetic", "kind_of_order_is_decided_in_this_method": true, "net_moment_μB_per_formula_unit": 1.47, "magnetisation_T": 0.24, "site_moments_μB": {"Hf": -0.09, "Ni1": 0.64, "Ni2": 0.3}, "spin_polarisation_at_fermi_level_percent": -59, "with_spin_orbit": {"sizes_of_spin_moments_μB": {"Ni": {"from": 0.32, "to": 0.63}}, "net_spin_moment_μB_per_formula_unit": 1.58}, "without_it_on_the_same_k_points": {"sizes_of_spin_moments_μB": {"Ni": {"from": 0.33, "to": 0.64}}, "net_spin_moment_μB_per_formula_unit": 1.6}, "list_of_orders": [{"order": "parallel spins", "energy_meV_per_magnetic_atom": 0}, {"order": "spins opposed in 2/3 of the Ni1–Ni1 pairs at 4.68 Å (0.4 μB on only 1/5 of the Ni)", "energy_meV_per_magnetic_atom": 53}, {"order": "spins opposed in 2/3 of the Ni1–Ni1 pairs at 4.68 Å (0.5 μB on only 1/5 of the Ni)", "energy_meV_per_magnetic_atom": 53}, {"order": "spins opposed in half of the Ni1–Ni1 pairs at 4.68 Å (0.4 μB on only 1/5 of the Ni)", "energy_meV_per_magnetic_atom": 57}]}, "ground_state": {"method": "r²SCAN", "program": "dft", "energy_above_hull_meV_per_atom": 19}, "notes_on_the_results": {"notes": ["By their coarse meshes of k-points, the list's energies can be several meV off.", "The polarisation is averaged over about 0.1 eV, and is negative since it favours the minority spin.", "Learned potentials relaxed some other structures of this formula and put them higher, and DFT didn't calculate them, so one may still be lower.", "This is the lowest state found from 11 collinear starts. The list's distances and energies, per magnetic atom, are from rougher runs with fewer k-points, on the structure relaxed from parallel spins. With the two compared states relaxed and with the full k-points, the best other state lies 51 meV per magnetic atom higher. The list leaves out the state without moments, which lies at +66. The atoms that count as magnetic here are 1/5 of the Ni."]}}